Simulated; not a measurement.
{"formula": "TlVI3", "space_group": "C2/c", "property": "electric field gradients and quadrupole couplings", "method": {"name": "r²SCAN+U+rVV10 (U = 1 eV on V)", "program": "dft", "known_error": "In our tests on 74 crystals, none a known magnet or with a U, 83 quadrupole couplings lay typically 10% from the measured ones, but small ones can be far off, and in four salts with nearly degenerate d orbitals Fe's Mössbauer splittings were mostly 1.6 to 3 times too large."}, "notes": ["The gradients are for atoms at rest. Vzz is the tensor's principal value of largest size. A coupling is the size of eQVzz/h, for the isotope's tabulated quadrupole moment Q (Stone, IAEA, INDC(NDS)-0833, 2021). A site's number counts its element's sites in the structure's order.", "Spin–orbit coupling is left out, which can move the gradients at and beside Tl and I. In our tests it moved some heavy elements' by next to nothing, and Bi's in Bi₂Se₃ by over half.", "We haven't compared a gradient at Tl with measurement, so the known error doesn't cover it.", "The gradients are those of the magnetic state, whose order, uneven filling of the orbitals or slight distortion can give a site a gradient or an asymmetry that the structure's symmetry forbids. Where it makes a site's atoms differ, the largest is given. An NQR line leaves out the hyperfine field of that order, which would split it.", "The remaining notes are on the crystal's structure and ground state.", "In our tests on five chlorides and bromides, the gap in r²SCAN with a U was up to 1.5 eV too narrow.", "With spin–orbit coupling a gap in r²SCAN+U+rVV10 is usually too narrow, so it needn't be nearer the real one than the gap without.", "r²SCAN+U+rVV10 can choose the wrong magnetic order, or give one to a crystal that really has none."], "caution": "Some of these results are doubtful; see the notes after them.", "structure": {"cell": {"a": 7.641, "b": 14.013, "c": 6.858, "beta": 105.14}, "sites": [["Tl", "4e", 0, 0.2822, 0.25], ["V", "4a", 0, 0, 0], ["I", "4e", 0, 0.8341, 0.25], ["I", "8f", 0.2318, 0.4211, 0.669]], "relaxed_in": "r²SCAN+U+rVV10 (U = 1 eV on V)", "starting_structure": "a calculated one from the Alexandria database"}, "values": {"sites": {"Tl": {"Vzz_1e21_V_per_m2": 7.93, "asymmetry": 0.27}, "V": {"Vzz_1e21_V_per_m2": -1.23, "asymmetry": 0.55, "isotope": "51V", "quadrupole_coupling_size_MHz": 1.55, "highest_NQR_line_MHz": 0.322}, "I1": {"Vzz_1e21_V_per_m2": -17.6, "asymmetry": 0.28, "Vzz_axis": "at 88° to its shortest bond (to V)", "isotope": "127I", "quadrupole_coupling_size_MHz": 294, "highest_NQR_line_MHz": 86.8}, "I2": {"Vzz_1e21_V_per_m2": -14.0, "asymmetry": 0.97, "isotope": "127I", "quadrupole_coupling_size_MHz": 233, "highest_NQR_line_MHz": 61.9}}}, "ground_state": {"method": "r²SCAN+U+rVV10", "program": "dft", "energy_above_hull_meV_per_atom": 36, "magnetic_order": "antiferromagnetic"}, "notes_on_the_results": {"notes": ["By Löwdin's projections, I1's p orbital along the axis of Vzz holds 1.86 electrons, and the two across it 1.76 each on average; I2's p orbital along the axis of Vzz holds 1.83 electrons, and the two across it 1.76 each on average. These counts move charge from anions to cations, so they compare only between sites with like neighbours, and to about 0.03 electron. In our tests an imbalance of under 0.2 electron followed the gradient poorly.", "Where the asymmetry is near 1, Vzz's sign and axis say little.", "The remaining notes are on the crystal's structure and ground state.", "The crystal's relaxation began in space group C2/m with 10 atoms in the primitive cell, and didn't keep that symmetry.", "Another structure of this formula, one built by analogy with a form of TlMnI₃, in space group Pnma, lies 33 meV per atom below the crystal.", "The ground state's band edges weren't searched for again with spin–orbit coupling, so its gap with that may be too wide."]}, "run_times": {"this_property": ["r²SCAN+U+rVV10 single point with electric field gradients (20 atoms, 72 k-points, spin-polarised): 36 s on 16 vCPUs (AMD EPYC).", "r²SCAN+U+rVV10 single point (20 atoms, 72 k-points, spin-polarised): 98 s on 16 vCPUs (Intel Xeon).", "Together these used 36 vCPU-minutes."]}}